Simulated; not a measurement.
{"formula": "K3SiTe3", "space_group": "C2/m", "property": "phonon spectrum", "method": {"name": "harmonic phonons by finite displacements in r²SCAN+rVV10", "program": "The DFT code for the forces and phonopy 4.13 for the interpolation, with our own scripts for the force constants and sums", "known_error": "In our tests of r²SCAN on insulators without moments, the highest optical frequency at Γ, without any longitudinal shift, was typically 1.3% from the measured one (91 crystals) and the entropy at 298 K 1.2% (62), with nine in ten within about 6 and 4%, but one soft polar mode was 30% too low."}, "notes": ["The force constants are from frozen waves at 6 distinct wavevectors, on a superlattice that is at least 16 Å across.", "The LO–TO splitting is from Born charges and ε∞ found by perturbation theory with r²SCAN.", "The sums over the modes are given whether or not the crystal survives to each temperature, and leave out anharmonicity and thermal expansion.", "An instability between the calculated wavevectors could be missed, as could a weak one to a uniform strain.", "The Debye temperature is that of a Debye spectrum with the same mean frequency, and can lie far from the usual one, which rests on the sound waves.", "The dispersion's lines are in the reciprocal axes of the conventional cell, and run from Γ up to the wave that doubles the primitive cell. A point with * is interpolated, which is least sure for the lowest branches, and can make a real mode imaginary. At ζ = 0 the longitudinal modes have their shift for that direction.", "Wavevectors q are in the reciprocal axes of the conventional cell. After ≡ comes the shortest equivalent one.", "The values leave out spin–orbit coupling.", "The remaining notes are on the crystal's structure and ground state.", "The gap in r²SCAN+rVV10 is typically 20 to 30% too narrow, by our tests."], "caution": "Some of these results are doubtful; see the notes after them.", "values": {"has_imaginary_modes": null, "highest_frequency_cm-1": 448, "optical_frequencies_at_gamma_cm-1": [40, 43, 55, 57, 57, 57, 62, 69, 70, 74, 75, 78, 81, 81, 83, 85, 86, 90, 98, 99, 99, 106, 111, 111, 112, 120, 124, 124, 139, 141, 144, 147, 148, 236, 338, 351, 355, 358, 448], "frequencies_at_zone_boundary_cm-1": {"q = (1, 0, 1/2) ≡ (0, 1, 1/2)": [1, 37, 39, 39, 46, 49, 54, 56, 61, 62, 64, 65, 70, 74, 75, 76, 82, 85, 88, 90, 91, 96, 98, 103, 104, 110, 114, 119, 120, 122, 128, 138, 138, 144, 150, 153, 233, 341, 348, 365, 372, 448], "q = (1, 0, 0) ≡ (0, 1, 0)": [22, 31, 33, 38, 39, 51, 55, 58, 60, 62, 65, 69, 72, 73, 78, 78, 79, 85, 88, 91, 93, 98, 102, 106, 106, 107, 116, 116, 119, 125, 127, 137, 139, 142, 146, 154, 232, 344, 354, 359, 361, 445], "q = (1/2, 1/2, 1/2)": [24, 33, 35, 40, 45, 50, 52, 58, 59, 61, 64, 70, 71, 78, 79, 79, 81, 83, 84, 88, 90, 92, 96, 104, 105, 114, 114, 117, 119, 128, 132, 139, 140, 142, 147, 152, 239, 344, 351, 351, 368, 447], "q = (1/2, 1/2, 0)": [26, 32, 40, 43, 45, 47, 49, 55, 59, 64, 65, 69, 71, 74, 75, 81, 81, 82, 87, 88, 92, 95, 96, 102, 107, 111, 114, 117, 119, 127, 127, 138, 140, 147, 148, 151, 239, 344, 352, 356, 360, 447], "q = (0, 0, 1/2)": [33, 37, 38, 39, 40, 45, 49, 53, 55, 61, 63, 64, 75, 79, 80, 82, 82, 84, 87, 90, 91, 93, 102, 106, 108, 110, 110, 114, 121, 123, 129, 134, 145, 146, 148, 150, 242, 341, 349, 353, 358, 446]}, "dispersion_cm-1": {"(ζ, 0, 0)": {"ζ = 0": [0, 0, 0, 40, 43, 55, 57, 57, 57, 62, 69, 70, 74, 75, 78, 81, 81, 85, 86, 86, 90, 99, 99, 103, 106, 111, 112, 112, 120, 123, 124, 141, 142, 144, 147, 158, 241, 343, 351, 355, 359, 448], "ζ = 1/2*": [22, 31, 36, 41, 45, 51, 52, 55, 61, 62, 66, 68, 73, 73, 76, 77, 79, 84, 88, 89, 91, 98, 99, 100, 105, 110, 112, 117, 120, 126, 127, 136, 142, 147, 148, 152, 239, 344, 353, 355, 359, 447], "ζ = 1": [22, 31, 33, 38, 39, 51, 55, 58, 60, 62, 65, 69, 72, 73, 78, 78, 79, 85, 88, 91, 93, 98, 102, 106, 106, 107, 116, 116, 119, 125, 127, 137, 139, 142, 146, 154, 232, 344, 354, 359, 361, 445]}, "(0, ζ, 0)": {"ζ = 0": [0, 0, 0, 40, 43, 55, 57, 57, 58, 62, 69, 70, 74, 75, 78, 81, 82, 83, 86, 90, 95, 99, 99, 100, 106, 111, 111, 112, 123, 123, 126, 139, 141, 147, 148, 150, 236, 338, 355, 359, 363, 448], "ζ = 1/2*": [15, 23, 27, 40, 45, 48, 54, 57, 60, 63, 65, 66, 73, 75, 78, 79, 81, 83, 90, 91, 92, 94, 98, 103, 107, 113, 113, 116, 122, 124, 126, 138, 142, 142, 147, 153, 234, 341, 357, 357, 362, 446], "ζ = 1": [22, 31, 33, 38, 39, 51, 55, 58, 60, 62, 65, 69, 72, 73, 78, 78, 79, 85, 88, 91, 93, 98, 102, 106, 106, 107, 116, 116, 119, 125, 127, 137, 139, 142, 146, 154, 232, 344, 354, 359, 361, 445]}, "(0, 0, ζ)": {"ζ = 0": [0, 0, 0, 40, 43, 55, 57, 57, 59, 62, 69, 70, 74, 75, 79, 81, 81, 84, 85, 86, 90, 99, 99, 101, 106, 111, 112, 118, 120, 123, 128, 141, 144, 144, 147, 151, 242, 341, 351, 355, 359, 448], "ζ = 1/4*": [21, 21, 33, 37, 43, 50, 50, 57, 60, 62, 62, 66, 76, 76, 78, 83, 84, 84, 86, 86, 91, 98, 99, 103, 107, 110, 110, 117, 122, 123, 128, 136, 144, 146, 148, 150, 242, 341, 350, 354, 359, 447], "ζ = 1/2": [33, 37, 38, 39, 40, 45, 49, 53, 55, 61, 63, 64, 75, 79, 80, 82, 82, 84, 87, 90, 91, 93, 102, 106, 108, 110, 110, 114, 121, 123, 129, 134, 145, 146, 148, 150, 242, 341, 349, 353, 358, 446]}}, "density_of_states": {"bin_width_cm-1": 25, "percent_of_modes": [2, 12, 18, 22, 16, 13, 2, 0, 0, 2, 0, 0, 0, 3, 6, 0, 0, 2]}, "mean_frequency_cm-1": 125, "mean_frequency_by_element_cm-1": {"K": 100, "Si": 324, "Te": 84}, "debye_temperature_of_the_mean_frequency_K": 240, "widest_gap_cm-1": 94, "branch_groups": [{"branches": 36, "range_cm-1": [0, 158], "kinetic_energy_percent": {"K": 50, "Te": 48}}, {"branches": 1, "range_cm-1": [232, 244], "kinetic_energy_percent": {"Si": 78, "Te": 21}}, {"branches": 4, "range_cm-1": [338, 372], "kinetic_energy_percent": {"Si": 90, "Te": 10}}, {"branches": 1, "range_cm-1": [445, 448], "kinetic_energy_percent": {"Si": 98}}], "zero_point_energy_meV_per_atom": 23.3, "vibrational_free_energy_meV_per_atom": {"50 K": 22, "100 K": 14, "200 K": -15, "298 K": -56, "600 K": -224, "1000 K": -506}, "vibrational_entropy_J_per_K_mol_atoms": {"50 K": 9.0, "100 K": 20.3, "200 K": 34.9, "298 K": 44.3, "600 K": 61.3, "1000 K": 73.9}, "isochoric_heat_capacity_J_per_K_mol_atoms": {"50 K": 13.0, "100 K": 19.2, "200 K": 22.7, "298 K": 23.8, "600 K": 24.6, "1000 K": 24.8}, "isochoric_specific_heat_at_298_K_J_per_g_K": 0.316, "mean_on_site_force_constant_N_per_m": {"K": 25, "Si": 191, "Te": 77}, "rms_displacement_along_one_axis_at_298_K_Å": null, "rms_displacement_along_one_axis_at_0_K_Å": null, "rms_displacement_by_axis_at_298_K_Å": null}, "structure": {"cell": {"a": 9.602, "b": 13.567, "c": 8.82, "beta": 116.99}, "sites": [["K", "4e", 0.25, 0.25, 0], ["K", "4h", 0, 0.1579, 0.5], ["K", "4i", 0.2923, 0, 0.3249], ["Si", "4i", 0.3921, 0, 0.8605], ["Te", "4i", 0.1361, 0, 0.8783], ["Te", "8j", 0.0977, 0.3483, 0.2983]], "relaxed_in": "r²SCAN+rVV10", "starting_structure": "a measured one from the Crystallography Open Database"}, "ground_state": {"method": "r²SCAN+rVV10", "program": "dft", "energy_above_hull_meV_per_atom": 0, "magnetic_order": "none"}, "notes_on_the_results": {"notes": ["The mode of 1 cm⁻¹ at q = (1, 0, 1/2) ≡ (0, 1, 1/2) is within the calculation's noise of zero, and so might be imaginary.", "The optical frequencies at Γ are without the shift of the longitudinal modes, which takes none above the highest.", "The zone's boundary is listed only where a wave doubles the cell. The softest mode there has 62% of its kinetic energy on Te and 38% on K. K moves furthest.", "A mode at Γ or on the zone's boundary is too soft, beside the calculation's noise, to be sure of its frequency or that it's real, so the displacements are unsettled and may be far off, and the sums at 50 to 200 K are less sure than the rest."]}, "run_times": {"this_property": ["r²SCAN+rVV10 single point, 112 runs: from 11 s (14 atoms, 4×4×4 k-mesh) to 60 s (28 atoms, 32 k-points) on 16 vCPUs, summing to 60 min.", "r²SCAN DFPT permittivity and Born charges with their ground state (14 atoms, 36 k-points, further k-points of its own for the field's response): 5 s on one H100 GPU.", "phonopy, phonon spectrum and thermal properties from given force constants (14 atoms): 3 s on 4 vCPUs (AMD EPYC).", "phonopy, phonon density of states from given force constants (14 atoms): 2 s on 4 vCPUs (AMD EPYC).", "phonopy, phonon dispersion from given force constants (14 atoms): 1 s on 4 vCPUs (AMD EPYC).", "Together these used 16 vCPU-hours and 5 s of an H100."]}}